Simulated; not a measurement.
{"formula": "Hf2WO4(PO4)2", "space_group": "Pbcn", "property": "refractive index and optical absorption", "method": {"name": "r²SCAN by independent particles, moved to HSE06's gap, without excitons, local fields, phonons or spin–orbit coupling", "program": "dft", "known_error": "In our tests on 54 crystals with direct gaps over 1.2 eV, it missed the refractive index measured below the gap by 3% on average, while Abbe numbers were about a quarter too high, and absorption near the edge was often only half the measured."}, "notes": ["If p, d or f levels of W form a band edge, spin–orbit coupling mixes them, which can brighten a weak or forbidden transition, though not one that parity forbids, and can shrink the spread between polarisations.", "The onsets share the error of HSE06's gap. In our tests on 35 oxides of early transition metals to which it gave over 4 eV, HSE06's gap was always wider than the measured one, mostly an edge of absorption, by 1.0 eV on average.", "The remaining notes are on the crystal's structure and ground state.", "In a wide-gap oxide of Ti, V, Nb, Ta, Mo or W, the gap in r²SCAN is typically 0 to 15% below the measured edge of absorption, by our tests."], "structure": {"cell": {"a": 12.321, "b": 9.174, "c": 9.354}, "sites": [["Hf", "8d", 0.1306, 0.226, 0.0484], ["W", "4c", 0, 0.5388, 0.25], ["P", "8d", 0.1436, 0.1169, 0.395], ["O", "8d", 0.0275, 0.17, 0.4165], ["O", "8d", 0.0706, 0.3492, 0.8732], ["O", "8d", 0.0943, 0.426, 0.1595], ["O", "8d", 0.152, 0.0458, 0.9291], ["O", "8d", 0.1772, 0.1414, 0.2387], ["O", "8d", 0.2192, 0.2012, 0.495]], "relaxed_in": "r²SCAN", "starting_structure": "a guess, made by putting other elements into another crystal's structure, and relaxing or resizing it with learned potentials"}, "values": {"refractive_index_at_long_wavelengths": 1.72, "electronic_permittivity": 2.97, "refractive_index_at_589_nm": 1.75, "refractive_index_at_589_nm_by_polarisation": {"along a": 1.74, "along b": 1.75, "along c": 1.75}, "birefringence_at_long_wavelengths": 0.008, "birefringence_at_589_nm": 0.01, "abbe_number": 42, "onset_of_direct_absorption_at_1_per_μm_eV": 5.56, "onset_above_band_gap_eV": 0.1, "onset_of_direct_absorption_at_10_per_μm_eV": 6.04, "direct_absorption_at_589_nm_per_μm": 0, "efficiency_of_an_ideal_solar_cell_0.5_μm_thick_by_direct_absorption_percent": 0.0}, "ground_state": {"method": "r²SCAN", "program": "dft", "energy_above_hull_meV_per_atom": 0, "magnetic_order": "none"}, "notes_on_the_results": {"notes": ["Every transition is moved up by 1.12 eV, which makes the least direct gap 5.46 eV, as in HSE06. That is also its band gap, to within 0.02 eV.", "The transition across r²SCAN's least direct gap, at Γ, is forbidden or nearly so: its Kane energy 2|p|²/m is under 0.01 eV. The first transition at that point whose mean Kane energy is 1 eV or more lies 0.96 eV higher.", "Some polarisation reaches 1 per μm at 5.52 eV, and at 5.82 eV all of them do, a spread of 0.30 eV. By axis, it is first reached at 5.82 eV along a, 5.55 eV along b and 5.52 eV along c.", "Up to 12 eV, the mean ε₂, smoothed by 0.1 eV, has a peak of 3.5 at 7.9 eV."]}, "run_times": {"this_property": ["HSE06 single point with band energies (68 atoms, 4 k-points, bands at 6 k-points): 31 s on 32 vCPUs (AMD EPYC).", "r²SCAN single point with independent-particle optics (68 atoms, 3×3×3 k-mesh, 573 bands, k·p interpolation between the k-points): 89 s on 16 vCPUs (AMD EPYC).", "r²SCAN single point with independent-particle optics (68 atoms, 3×3×3 k-mesh, 1 k-point for the optics, 181 empty bands): 68 s on 16 vCPUs (Intel Xeon).", "Together these used 58 vCPU-minutes."]}}